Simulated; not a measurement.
{"formula": "PbCu2O2", "space_group": "C2/c", "property": "relaxed structure and ground state", "method": {"name": "PBE0", "program": "dft", "in_general": "The crystal is relaxed with density functional theory in a plane-wave PAW code, using PBE0, a hybrid functional with a quarter of exact exchange, with spin. DFT starts from a learned potential's guess (PET-MAD or PET-OMat) where that lies near the starting structure, and from the starting structure too where the guess goes far. A few collinear magnetic orders are tried wherever a moment survives, and the relaxation keeps the starting symmetry unless such an order lowers it. All this is at 0 K, for perfectly ordered crystals, without zero-point energy, spin–orbit coupling, a Hubbard U or long-range dispersion forces. Here r²SCAN relaxes each crystal first and searches its magnetic orders. PBE0 then relaxes it again on a coarser k-mesh, and its energy is corrected to the usual mesh by the change that r²SCAN shows between the two. In HSE06, where we tested it, that leaves an error of about 2 meV per atom in an insulator, and up to 20 in a metal. Where both functionals give a crystal no moments and a gap of over 0.15 eV, and r²SCAN shows that the coarser mesh displaces its structure, that is corrected in the same way.", "caveats": ["Here k is in the reciprocal axes of the conventional cell. PBE0 is meant for wide gaps. In our tests, those that it put under 5 eV were 0.5 eV too wide on average, though ZnO's and AgCl's were a little too narrow.", "Spin–orbit coupling, which is left out, may narrow this gap. In our tests on 186 insulators with lead, pooled over methods from PBE and r²SCAN to hybrids and G₀W₀, it took 0.3 eV off the gap in the median, and up to 1.4."]}, "values": {"volume_Å3_per_atom": 15.51, "density_g_per_cm3": 7.84, "formation_energy_eV_per_atom": -0.738, "band_gap_eV": 2.51, "least_direct_gap_eV": 2.61, "magnetic_order": "none"}, "structure": {"cell": {"a": 8.256, "b": 8.469, "c": 5.981, "beta": 132.12}, "sites": [["Pb", "4e", 0, 0.3681, 0.25], ["Cu", "4a", 0, 0, 0], ["Cu", "4c", 0.25, 0.25, 0], ["O", "8f", 0.1677, 0.1796, 0.2044]], "relaxed_in": "PBE0", "starting_structure": "a measured one from the Crystallography Open Database", "before_relaxation": {"space_group": "C2/c", "cell": {"a": 8.222, "b": 8.289, "c": 6.015, "beta": 132.62}, "sites": [["Pb", "4e", 0, 0.3725, 0.25], ["Cu", "4a", 0, 0, 0], ["Cu", "4c", 0.25, 0.25, 0], ["O", "8f", 0.1708, 0.1833, 0.2101]]}}, "measured": ["Measured at an unlisted temperature: a = 8.222 Å, b = 8.289 Å, c = 6.015 Å and β = 132.62° (Szillat and Teske, Zeitschrift für anorganische und allgemeine Chemie 620, 1307, 1994; COD 1535315). The relaxed volume is 2.8% larger. In the measured cell, the relaxed fractional coordinates put every atom within 0.04 Å of its measured place."], "notes_on_the_results": {"notes": ["Relaxed PbCu₂O₂: space group C2/c, 10 atoms in the primitive cell, 15.51 Å³ per atom, 7.84 g/cm³", "Neighbours: Pb has 4 O (2 at 2.25 and 2 at 2.52 Å) [PbO₄, all to one side, with angles of 80, 87, 89 and 162°]. Cu1 has 2 O at 1.86 Å (180° apart). Cu2 has 2 O at 1.85 Å (180° apart). O has 2 Cu at 1.85 and 1.86 Å (106° apart) and 2 Pb at 2.25 and 2.52 Å. The shortest Cu–Cu distance is 2.96 Å, Pb–Cu 3.41 Å and Pb–Pb 3.66 Å.", "Formation energy: −0.738 eV per atom, from fcc Pb (space group Fm-3m), fcc Cu (space group Fm-3m) and O₂ molecules.", "Magnetism: no moments. No lower state with moments came from a search in r²SCAN, or from a start with high spins in PBE0.", "r²SCAN had relaxed the crystal to 15.03 Å³ per atom.", "Band gap (PBE0): 2.51 eV, indirect, from the zone-boundary point k = (0.5, 0.5, 0) to the zone-boundary point k = (0, 1, 0). The least direct gap is 2.61 eV, at the zone-boundary point k = (0, 1, 0). Spin–orbit coupling, which is left out, may narrow this gap. In our tests on 186 insulators with lead, pooled over methods from PBE and r²SCAN to hybrids and G₀W₀, it took 0.3 eV off the gap in the median, and up to 1.4. On this structure r²SCAN's gap is 1.05 eV, from the zone-boundary point k = (0.5, 0.5, −0.5) to the zone-boundary point k = (0, 1, 0), and its least direct gap is 1.13 eV. Here k is in the reciprocal axes of the conventional cell. PBE0 is meant for wide gaps. In our tests, those that it put under 5 eV were 0.5 eV too wide on average, though ZnO's and AgCl's were a little too narrow."]}, "run_times": {"this_calculation": ["r²SCAN single point, 4 runs (10 atoms): from 7 s (245 k-points) to 17 s (288 k-points) on 4 vCPUs, summing to 39 s.", "r²SCAN relaxation (10 atoms, 60 k-points, 7 steps): 9 s on 4 vCPUs (Intel Xeon 6975P-C).", "PBE0 single point, 2 runs (10 atoms, 60 k-points): 27 s and 28 s (spin-polarised) on 16 vCPUs.", "PBE0 single point, 2 runs (10 atoms, 60 k-points): 40 s and 1.9 min (spin-polarised) on 16 vCPUs (AMD EPYC).", "PBEsol+U single point (10 atoms, 16 k-points, spin-polarised): 6 s on 4 vCPUs (Intel Xeon 6975P-C).", "PBE0 relaxation (10 atoms, 60 k-points, 6 steps): 67 s on 16 vCPUs (Intel Xeon).", "r²SCAN single point with band energies, 2 runs (10 atoms, 60 k-points): 10 s (bands at 59 k-points) and 17 s (bands at 134 k-points) on 4 vCPUs (Intel Xeon).", "PBE0 single point with band energies (10 atoms, 5×5×5 k-mesh, bands at 5 k-points): 54 s on 16 vCPUs (AMD EPYC).", "Together these used 93 vCPU-minutes."]}}